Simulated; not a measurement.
{"title": "The residual resistivity of Ru (hcp) with B between the sites, 6.2 for each 100 of all its sites", "composition, at.%": {"Ru": 94.1, "B": 5.9}, "the perfect crystal": "Ru (hcp), P6_3/mmc (194)", "series": ["The residual resistivity of Ru (hcp) with B between the sites", "The residual resistivity of Ru (hcp) with defects, about 6 for each 100 of all the crystal's sites", "The residual resistivity of conductors with B between the sites, about 6 for each 100 of all the crystal's sites"], "method": "The Kubo–Greenwood formula, summed by our own script on the levels and velocities of plane-wave PAW DFT in VASP 6.6.1, in r²SCAN, PBEsol and LDA, all on structures that PBEsol relaxed at 520 eV on 2×2×2 k-points. Each method has one self-consistent run on each cell, on 8 other inequivalent k-points, at 400 eV, with a Gaussian smearing of 0.1 eV and the PBE PAW datasets B and Ru. The runs have no spin, and no moments were tried. A periodic cell conducts perfectly by itself, so each one's conductivity, as a mean over directions, was summed with an added scattering rate η of 0.1 to 0.5 eV (a Lorentzian's half width), and fitted to 1/(ρ + aη) + cη. The result is the cells' mean ρ, and the extrapolation is our own. The atoms are at rest, so it leaves out phonons, as well as grain boundaries, surfaces, spin–orbit coupling and localisation beyond the cell.", "structures found by": "Three supercells of different shapes each had 192 Ru sites. In each, 12 B atoms were put at random, but at least 2.45 Å apart, on images of one place. That place is the lowest that the learned potential PET-MAD found for a lone one, by relaxing it from 4 holes and points between neighbours. Each cell was shaken and relaxed on PET-MAD, and PBEsol then relaxed its atoms and its cell. The disorder is frozen in, and wasn't annealed. We didn't calculate whether the crystal would hold so much, or would hold it in this form, so a real film may instead have other defects, clusters or a second phase.", "our tests": "We compared about 680 of our results with about 3 defects for each 100 sites, in PBEsol, with the dilute limit by another method and program, which they needn't match exactly. In hosts with ample carriers, about 530 defects with no spin gave a median of 0.99 times that limit, with four fifths between 0.78 and 1.22 times, and all between 0.3 and 2.5. Another 70 weak scatterers, whose limit is under 5 µΩ·cm, gave 0.8 to 2.3 times, and 34 that were run with spin 0.2 to 1.9. In semimetals and other hosts with few carriers, 46 gave 0.1 to 3.3 times. That leaves out the cases that we call unresolved and ten whose guests lay in another place, and no larger amount was compared. The functionals share these errors, so their spread is no bound on them.", "lab check": "This method narrowly passed its lab check on crystals. r²SCAN (or PBEsol, for three with moments) was off by a factor of 1.32 on average, where our limit for passing is 1.35, against the measured residual resistivities of 21 crystals with 2 to 26% of vacancies or solutes. It gave 0.6 to 1.3 times the measured value, but 3.5 times for one nitride whose perfect crystal is unstable. It put in the right order all ten pairs that differ only in amount, and whose measured values differ by over 20%. None had interstitials or exchanged atoms, and none was of NiAl, TiN, Ru, Mo, Rh or Ir.", "results": {"r²SCAN": {"the residual resistivity, in µΩ·cm": 17.9, "the same from each cell alone, µΩ·cm": [17.5, 17.1, 19.0], "the same from η of 0.2 to 0.6 eV, µΩ·cm": 19.1, "the same for the perfect crystal, which should give zero, µΩ·cm": 0.3, "states at the Fermi level, per eV and atom": 0.75, "the perfect crystal's states there": 0.83}, "PBEsol": {"the residual resistivity, in µΩ·cm": 17.9, "the same from each cell alone, µΩ·cm": [17.6, 17.2, 19.1], "the same from η of 0.2 to 0.6 eV, µΩ·cm": 19.3, "the same for the perfect crystal, which should give zero, µΩ·cm": 0.3, "states at the Fermi level, per eV and atom": 0.78, "the perfect crystal's states there": 0.85}, "LDA": {"the residual resistivity, in µΩ·cm": 17.8, "the same from each cell alone, µΩ·cm": [17.5, 16.9, 18.8], "the same from η of 0.2 to 0.6 eV, µΩ·cm": 19.1, "the same for the perfect crystal, which should give zero, µΩ·cm": 0.3, "states at the Fermi level, per eV and atom": 0.78, "the perfect crystal's states there": 0.86}}, "the methods' range, as % of their mean": 1, "the resistivity over the number of defects for each 100 of all the sites, µΩ·cm": {"r²SCAN": 2.9, "PBEsol": 2.9, "LDA": 2.8}, "each element's rough share of the states at the Fermi level within the atoms' spheres, in r²SCAN, %": {"Ru": 100, "B": 0}, "the relaxed cells, in PBEsol": {"density, g/cm³": 12.3, "the perfect crystal's density, g/cm³": 12.7, "swelling over the perfect crystal with as many sites, % by volume (unsure by 0.5 points or more)": 4.0, "a guest's mean number of host atoms within 1.25 times its distance from the second nearest": {"Ru": 6.0}, "the largest principal strain of any cell against the perfect crystal, at equal volumes, % (unsure by up to 2 points)": 0.2, "rms move of the atoms from their sites, Å": 0.1, "shortest and typical distance from an atom of the first element to the nearest of the second, Å": {"B–B": [2.05, 3.29], "B–Ru": [1.99, 2.01], "Ru–Ru": [2.49, 2.59]}}, "the first cell": {"vectors, Å": [[5.444, -9.413, -8.591], [10.887, 0.004, 8.586], [-5.455, -9.424, 8.596]], "atoms, Å": [["B", 4.05, -7.03, -2.18], ["B", 2.74, -0.02, 2.14], ["B", 2.75, -14.14, 6.47], ["B", 5.43, -4.72, 10.73], ["B", 1.35, -16.48, 2.12], ["B", 5.43, -14.12, -2.15], ["B", 4.09, -16.47, 6.44], ["B", 4.07, -11.77, 10.75], ["B", 5.43, -9.37, 0.01], ["B", 10.88, -4.7, 6.45], ["B", 4.11, -11.8, 4.28], ["B", 8.17, -9.42, 2.22], ["Ru", 1.34, -14.81, 0.99], ["Ru", 2.82, -15.62, 3.24], ["Ru", -0.01, -12.55, 1.06], ["Ru", 1.3, -13.32, 3.2], ["Ru", -0.05, -12.54, 5.35], ["Ru", 1.22, -13.33, 7.58], ["Ru", -1.38, -10.2, 5.36], ["Ru", 0.0, -11.0, 7.47], ["Ru", -2.73, -7.85, 5.36], ["Ru", -1.33, -8.64, 7.44], ["Ru", 2.84, -17.22, 0.94], ["Ru", 4.22, -18.03, 3.26], ["Ru", 4.25, -14.83, 5.27], ["Ru", 5.57, -15.65, 7.6], ["Ru", 2.66, -12.54, 1.09], ["Ru", 4.09, -13.43, 3.08], ["Ru", 2.57, -12.47, 5.38], ["Ru", 4.19, -13.25, 7.6], ["Ru", 1.33, -10.2, 1.05], ["Ru", 2.59, -10.92, 3.19], ["Ru", 1.32, -10.16, 5.38], ["Ru", 2.7, -10.94, 7.54], ["Ru", 1.33, -10.2, 9.65], ["Ru", 2.61, -10.94, 11.88], ["Ru", -0.03, -7.87, 1.12], ["Ru", 1.32, -8.63, 3.23], ["Ru", -0.01, -7.86, 5.34], ["Ru", 1.35, -8.63, 7.5], ["Ru", 0.03, -7.87, 9.66], ["Ru", 1.39, -8.65, 11.77], ["Ru", -1.46, -5.55, 5.29], ["Ru", 0.01, -6.4, 7.55], ["Ru", 4.08, -14.94, 1.01], ["Ru", 5.46, -15.7, 3.14], ["Ru", 2.7, -12.54, -3.22], ["Ru", 3.97, -13.28, -1.02], ["Ru", 6.85, -14.9, 5.36], ["Ru", 8.17, -15.7, 7.52], ["Ru", 5.46, -12.57, 1.07], ["Ru", 6.85, -13.35, 3.21], ["Ru", 5.59, -12.58, 5.44], ["Ru", 6.84, -13.36, 7.55], ["Ru", 5.58, -12.58, 9.66], ["Ru", 6.84, -13.33, 11.82], ["Ru", 4.05, -10.26, -3.26], ["Ru", 5.39, -11.08, -1.14], ["Ru", 3.99, -10.27, 1.15], ["Ru", 5.54, -10.94, 3.2], ["Ru", 4.07, -10.11, 5.43], ["Ru", 5.48, -10.97, 7.53], ["Ru", 4.08, -10.1, 9.6], ["Ru", 5.54, -10.89, 11.84], ["Ru", 2.58, -7.88, -3.32], ["Ru", 3.89, -8.72, -1.08], ["Ru", 2.66, -7.84, 1.12], ["Ru", 4.06, -8.59, 3.24], ["Ru", 2.71, -7.84, 5.37], ["Ru", 4.08, -8.6, 7.51], ["Ru", 2.73, -7.85, 9.67], ["Ru", 4.1, -8.61, 11.82], ["Ru", 8.18, -17.26, 5.37], ["Ru", 9.5, -18.06, 7.47], ["Ru", 1.34, -5.48, 1.14], ["Ru", 2.72, -6.28, 3.2], ["Ru", 1.45, -5.55, 5.3], ["Ru", 2.72, -6.31, 7.49], ["Ru", 6.83, -14.92, 1.07], ["Ru", 8.16, -15.71, 3.23], ["Ru", -0.02, -3.13, 1.08], ["Ru", 1.37, -3.92, 3.21], ["Ru", 5.43, -12.48, -3.33], ["Ru", 6.9, -13.3, -1.03], ["Ru", 9.5, -14.89, 9.64], ["Ru", -0.13, -15.67, 3.23], ["Ru", 8.17, -12.57, 5.46], ["Ru", 9.54, -13.34, 7.52], ["Ru", 8.18, -12.54, 9.67], ["Ru", -1.37, -13.31, 3.18], ["Ru", 6.85, -10.36, 1.03], ["Ru", 8.17, -11.11, 3.34], ["Ru", 6.82, -10.18, 5.42], ["Ru", 8.18, -10.97, 7.53], ["Ru", 6.84, -10.18, 9.65], ["Ru", 8.15, -10.97, 11.81], ["Ru", 6.8, -10.19, 13.99], ["Ru", -2.73, -11.0, 7.5], ["Ru", 5.52, -7.93, -3.23], ["Ru", 6.93, -8.62, -1.11], ["Ru", 5.38, -7.71, 1.16], ["Ru", 6.68, -8.58, 3.33], ["Ru", 5.42, -7.83, 5.42], ["Ru", 6.81, -8.62, 7.53], ["Ru", 5.45, -7.87, 9.66], ["Ru", 6.81, -8.63, 11.8], ["Ru", 5.44, -7.87, 13.99], ["Ru", -4.09, -8.64, 7.49], ["Ru", 4.04, -5.34, -3.27], ["Ru", 5.48, -6.19, -1.0], ["Ru", 4.07, -5.47, 1.11], ["Ru", 5.43, -6.26, 3.29], ["Ru", 4.07, -5.5, 5.38], ["Ru", 5.45, -6.28, 7.52], ["Ru", 3.99, -5.57, 9.6], ["Ru", 5.45, -6.4, 11.88], ["Ru", 9.53, -14.92, 5.39], ["Ru", 10.88, -15.69, 7.49], ["Ru", -2.72, -12.53, 5.36], ["Ru", 4.06, -3.87, -1.06], ["Ru", 2.72, -3.14, 1.1], ["Ru", 4.07, -3.91, 3.24], ["Ru", 2.75, -3.17, 5.39], ["Ru", 4.08, -3.94, 7.51], ["Ru", 8.18, -12.58, 1.08], ["Ru", 9.44, -13.31, 3.31], ["Ru", 1.26, -0.87, 0.99], ["Ru", 2.71, -1.68, 3.29], ["Ru", 6.79, -10.23, -3.19], ["Ru", 8.22, -11.03, -1.11], ["Ru", -0.14, -17.31, 0.99], ["Ru", 6.64, -8.72, -5.34], ["Ru", 10.89, -12.55, 5.38], ["Ru", 1.35, -13.33, -1.12], ["Ru", 9.62, -10.28, 1.05], ["Ru", 10.92, -10.98, 3.25], ["Ru", 9.53, -10.2, 5.4], ["Ru", 10.87, -10.99, 7.52], ["Ru", 9.51, -10.2, 9.67], ["Ru", -0.01, -10.97, 3.22], ["Ru", 8.1, -7.92, -3.32], ["Ru", 9.54, -8.72, -1.02], ["Ru", 8.17, -7.72, 1.14], ["Ru", 9.64, -8.57, 3.3], ["Ru", 8.14, -7.84, 5.4], ["Ru", 9.51, -8.63, 7.52], ["Ru", 8.16, -7.85, 9.67], ["Ru", -1.38, -8.64, 3.22], ["Ru", 1.26, -14.9, 5.29], ["Ru", 8.05, -6.34, -0.95], ["Ru", 6.77, -5.47, 1.18], ["Ru", 8.16, -6.24, 3.24], ["Ru", 6.81, -5.49, 5.39], ["Ru", 8.14, -6.31, 7.51], ["Ru", 6.9, -5.55, 9.61], ["Ru", 8.16, -6.3, 11.78], ["Ru", 12.24, -14.92, 5.36], ["Ru", 2.7, -15.69, -1.14], ["Ru", 5.42, -3.12, 1.12], ["Ru", 6.77, -3.92, 3.26], ["Ru", 5.44, -3.15, 5.39], ["Ru", 6.82, -3.92, 7.5], ["Ru", 10.91, -12.45, 1.01], ["Ru", 12.33, -13.29, 3.27], ["Ru", -1.27, -10.25, 9.58], ["Ru", 5.46, -1.58, 3.23], ["Ru", 9.55, -10.23, -3.23], ["Ru", 10.9, -10.97, -1.13], ["Ru", 12.24, -10.2, 5.37], ["Ru", 2.68, -11.03, -1.09], ["Ru", 10.92, -7.83, 1.07], ["Ru", 12.22, -8.65, 3.17], ["Ru", 10.88, -7.86, 5.4], ["Ru", 1.3, -8.63, -1.05], ["Ru", 9.53, -5.5, 1.1], ["Ru", 10.88, -6.29, 3.21], ["Ru", 9.42, -5.58, 5.36], ["Ru", 10.88, -6.38, 7.6], ["Ru", 9.5, -5.51, 9.67], ["Ru", -0.02, -6.29, 3.21], ["Ru", 2.6, -12.59, 9.63], ["Ru", 9.53, -4.02, 3.28], ["Ru", 8.13, -3.13, 5.37], ["Ru", 9.42, -3.87, 7.57], ["Ru", 8.16, -3.12, 9.68], ["Ru", -1.39, -3.93, 3.19], ["Ru", 6.8, -0.76, 5.4], ["Ru", 8.16, -1.57, 7.49], ["Ru", 12.24, -10.2, 1.06], ["Ru", 13.59, -10.99, 3.2], ["Ru", 5.58, -17.28, 5.33], ["Ru", 12.29, -8.63, -1.07], ["Ru", 13.61, -7.86, 1.06], ["Ru", 4.04, -8.66, -5.38], ["Ru", 6.82, -14.9, 9.71], ["Ru", 13.61, -6.27, 3.16], ["Ru", 12.3, -5.53, 5.28], ["Ru", 2.62, -6.24, -0.97], ["Ru", 10.9, -3.02, 5.32], ["Ru", 1.45, -3.86, -1.0], ["Ru", 4.07, -10.19, 13.96], ["Ru", 10.86, -1.54, 7.47], ["Ru", 14.96, -10.19, 1.05], ["Ru", 5.4, -11.0, -5.42]]}, "run_times": ["relaxations with the learned potential PET-MAD, and not DFT, 5 runs (57 to 204 atoms): 36 to 92 s each on 4 vCPUs (AMD EPYC).", "PBEsol relaxation, in VASP, 5 runs (192 to 204 atoms): 1,286 to 11,796 s each on 32 vCPUs (AMD EPYC, Intel Xeon).", "r²SCAN single point with optical matrix elements, in VASP, 6 runs (192 to 204 atoms): 2,486 to 4,814 s each on 32 vCPUs (AMD EPYC, Intel Xeon).", "PBEsol single point with optical matrix elements, in VASP, 6 runs (192 to 204 atoms): 2,045 to 2,873 s each on 32 vCPUs (AMD EPYC, Intel Xeon).", "LDA single point with optical matrix elements, in VASP, 6 runs (192 to 204 atoms): 1,933 to 3,302 s each on 32 vCPUs (AMD EPYC, Intel Xeon)."]}